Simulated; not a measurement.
{"formula": "Fe4Pt", "space_group": "I4/m", "property": "magnetocrystalline anisotropy and orbital moments", "method": {"name": "r²SCAN with spin–orbit coupling, in the projected form, by second variation, summed by tetrahedra, without the spins' canting", "program": "dft", "known_error": "On 20 ferromagnetic metals in our tests, given their measured structures and orders, it had the measured easy direction for 16 and the anisotropy constant within a factor of two for 10, but another order can reverse its sign. r²SCAN has no unique form for spins that can tilt. On 60 random magnets with small cells, in the DFT code but with smearing, older PAW data and coarser k-meshes, the spin–orbit part in its multicollinear form, which we trust less, differed from the projected form's by a median of 21%, and had the other sign for 6."}, "notes": ["With so heavy an element, second variation can be a third off a self-consistent result.", "The anisotropy is for 0 K, and includes the dipolar energy. We haven't tested the orbital moments against measurements.", "The remaining notes are on the crystal's structure and ground state.", "r²SCAN puts the magnetic metals Cr, Fe and Co too low in energy beside many of their compounds, so one that has been made can seem unstable, most of all where that element is among its competing phases.", "r²SCAN can give a metal moments that are too large, or that the real one lacks, and can choose the wrong order."], "values": {"anisotropy_constant_MJ_per_m3": -6.11, "anisotropy_energy_meV_per_magnetic_atom": -0.6, "easy_plane_at_right_angles_to": "c", "direction_is_clear_of_the_k_point_error": true, "field_that_turns_it_out_of_the_plane_T": 7.0, "spin_magnetisation_T": 2.19, "orbital_moments_μB": {"spins along c": {"Fe": 0.064, "Pt": 0.123}, "spins along a": {"Fe": 0.058, "Pt": 0.119}}}, "structure": {"cell": {"a": 6.597, "c": 2.901}, "sites": [["Fe", "8h", 0.1899, 0.3944, 0], ["Pt", "2a", 0, 0, 0]], "relaxed_in": "r²SCAN", "starting_structure": "a calculated one from the Alexandria database"}, "ground_state": {"method": "r²SCAN", "program": "dft", "energy_above_hull_meV_per_atom": 5, "magnetic_order": "ferromagnetic"}, "notes_on_the_results": {"notes": ["Spin–orbit coupling is added to the collinear state by second variation. In r²SCAN the spin moments within atomic spheres are Fe 2.96, Pt 0.54 μB. The magnetic atoms are taken to be those of Fe.", "The spins lie in the plane at right angles to c. Along c they cost 0.60 meV per magnetic atom more, so K = −6.11 MJ/m³, to within about 0.12 from the k-points and how they are summed.", "In meV per magnetic atom, the energy along a less that along c is made of −0.60 from spin–orbit coupling in second variation with smearing, −0.01 from removing the smearing and +0.01 from the dipolar fields between the atoms (without a sample's shape). Half the change in each element's spin–orbit energy is Fe +0.13, Pt −0.69. That splits what two elements cause together equally between them, and would add up to the first part if second order were exact.", "Orbital moments are means over a site's atoms, projected on orthogonalised (Löwdin) atomic orbitals, in second variation, and positive where parallel to the atom's spin.", "As a magnet it has no easy axis, and so no magnetic hardness.", "The dipolar part is summed over the spin density of the run without spin–orbit coupling. It leaves out each atom's field on itself, taking an atom to be all the points that lie nearest to it.", "In its projected form, r²SCAN sees the spin density only along the direction that is being tested, so a tilt of the spins away from that direction has no exchange field. Symmetry lets the spins cant when they lie along some of these directions. The projected form leaves out the energy of that canting, which can exceed the whole anisotropy, and reverse its sign.", "The finest k-mesh has 5,184 points. The directions' energies are summed on it by tetrahedra, which have no smearing but converge more slowly with the k-mesh. The density, the spin and orbital moments and the elements' shares have a Gaussian smearing of 0.1 eV. The PAW data and the cutoff, of 627 eV, are the defaults of the DFT code."]}, "run_times": {"this_property": ["r²SCAN single point (5 atoms, 648 k-points, spin-polarised): 14 s on 4 vCPUs (Intel Xeon).", "NumPy and SciPy, dipolar sum over the spin density: 2 s on 4 vCPUs (Intel Xeon).", "r²SCAN single point with force-theorem magnetic anisotropy, continued from the converged state (5 atoms, 648 k-points, 5,184-point k-mesh for the non-self-consistent bands, spin-polarised): 2.1 min on 4 vCPUs (Intel Xeon).", "Together these used 9.5 vCPU-minutes."]}}